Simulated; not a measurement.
{"material": "amorphous SiO₂/largely crystalline HfO₂ with an oxide layer of 50% Sn and 50% Sr", "family": "dipole layers between amorphous silica and largely crystalline hafnia", "design": {"dopant": "Sr", "codopant": "Sn", "share": 50}, "added_cations_1e14_per_cm2": {"Sn": 3.63, "Sr": 3.63}, "method": "Learned potentials made this structure. NEP89 quenched the two films, and PET-MAD relaxed them, and then, with every mass set to 25 u, melted the middle of the stack at 5000 K, held it at 3200 K for 4.5 ps, cooled it to 1400 K in 9 ps and then to 100 K, and relaxed it. r²SCAN at 500 eV (PAW, Γ point, dipole correction) then relaxed it for up to 12 steps, towards 0.12 eV/Å. Atoms tagged 0 stayed where the potentials put them, and those tagged 2 moved as one body. The undoped stacks' and crystalline oxides' values were calculated beforehand in the DFT code, with the same PAW files. A threshold shift is the vacuum step of a blank, which is the same stack with a layer of HfO₂, less this stack's.", "check_against_measurements": "This method missed its check: for six elements, differences between mean shifts were 0.32 V off, where 0.25 was allowed and predicting no change gives 0.44. That supports a large change's direction, and not its size. The other quantities are unchecked. No measured shift was compared for Sn. Measured with Sr alone, in other stacks: the most negative of five caps of unknown dose (Kirsch et al., Applied Physics Letters, 2008), whose shifts were 0.25 to 0.6 V in size (Sivasubramani et al., VLSI Symposium 2007).", "limits": "There is no silicon channel, gate metal or fixed charge, and the layer was put at the interface by hand. The potentials have no explicit long-range electrostatics. PET-MAD's energies favour large dipoles more than r²SCAN's do, so it probably exaggerates differences between layers. The slab's free faces can set its gap. The melt's height is fixed by an assumed volume for each oxide, which the added thickness mostly repeats.", "note": "This is one small glass. Its step scatters from glass to glass by 0.6 to 1.2 V, depending on the layer, so only the mean of many is a prediction. A state's shares are as the DFT code divides it among the atoms, and another division would give other shares.", "zero_of_the_shifts": "The blank only adds HfO₂ to HfO₂, which should shift nothing, yet its vacuum step lies 0.26 ± 0.05 V from that of the stack with no layer, for an unknown cause. So the zero of these shifts is unsure by about that much, and those from the blank were mostly more negative than the measured ones.", "threshold_shift_of_all_cells_V": {"mean": -0.624, "standard_error": 0.077, "cells": 123, "mean_from_the_stack_with_no_layer": -0.378}, "r2SCAN": {"vacuum_step_hafnia_less_silica_eV": -1.3, "slab_gap_eV": 2.035, "highest_filled_state_shares": {"O": 0.94, "Si": 0.0, "Hf": 0.03, "Sr": 0.03, "Sn": 0.0}, "lowest_empty_state_shares": {"O": 0.57, "Si": 0.05, "Hf": 0.02, "Sr": 0.01, "Sn": 0.35}, "threshold_shift_V": 0.024, "largest_force_left_eV_per_angstrom": 0.079, "dopants": {"Sn": {"effective_coordination_number": 4.55, "oxygen_bond_angstrom": 1.993, "share_of_its_oxygens_on_Si": 0.76, "share_of_its_oxygens_on_Hf": 0.24}, "Sr": {"effective_coordination_number": 5.06, "oxygen_bond_angstrom": 2.506, "share_of_its_oxygens_on_Si": 0.38, "share_of_its_oxygens_on_Hf": 0.67}}, "Si_O_Si_bridges": 39, "oxygens_on_one_Si": 18, "O_O_bonds": 0}, "structure_from_the_learned_potentials": {"cell_angstrom": [10.5, 10.5, 29.0], "elements": "O O O O O O Si O Si Si Si O O O O O Si Si Si O O O O O O Si Si Si O O O Si O O O O Si O O O O Si O O O O Si Si O O Si Si O O Si O O O O O Si Si Si Si O O O Si O O O Si O O Hf O O Hf Hf Hf O O O Hf O O O O Hf O O O Hf O O Hf O O O O Hf O Hf O O Hf O O O O O O Hf Hf Hf O Hf Hf O O O Hf Hf O Hf O O O Hf O Hf O O O O O O O O Hf Hf O O Hf O Sr Sr O O Sr Sr O Sn O O O Sn O O Sn O O Sn O", "tags": "01000110010010111010110110011101111010000110111101110000110000011010101022221112112112212212212122211122122221112211111112221112121121212122221111111111111111111111", "positions_angstrom": [[2.609, 7.785, 8.099], [6.759, 5.57, 11.575], [5.663, 5.964, 8.316], [4.306, 8.141, 6.151], [8.296, 1.01, 5.988], [4.88, 9.692, 12.385], [10.465, 0.644, 12.249], [8.242, 5.737, 7.311], [5.286, 4.387, 8.25], [4.904, 2.755, 13.77], [10.488, 8.053, 6.265], [6.395, 3.799, 7.241], [3.008, 5.608, 11.55], [2.153, 3.563, 5.531], [5.319, 3.716, 9.753], [10.174, 0.217, 10.691], [1.96, 4.381, 11.322], [8.825, 5.439, 5.825], [1.285, 8.31, 8.866], [3.838, 4.085, 7.588], [4.444, 1.315, 9.775], [1.026, 7.741, 10.352], [0.274, 1.742, 5.821], [9.266, 3.408, 9.593], [7.235, 0.21, 12.799], [6.728, 1.001, 6.318], [0.624, 3.317, 6.065], [6.852, 0.505, 14.349], [7.547, 7.021, 9.626], [1.45, 9.924, 8.956], [6.477, 1.127, 7.946], [5.55, 0.368, 9.05], [1.022, 4.204, 12.586], [6.507, 10.422, 10.3], [5.218, 2.558, 12.118], [6.797, 8.0, 7.335], [0.278, 3.472, 9.174], [1.538, 8.068, 5.747], [9.853, 0.628, 8.015], [2.889, 5.972, 6.076], [6.051, 10.086, 5.894], [3.893, 6.866, 11.937], [2.952, 3.121, 11.05], [4.785, 4.361, 5.171], [3.548, 4.696, 19.978], [10.203, 9.672, 13.029], [4.412, 2.669, 10.668], [0.386, 0.604, 9.262], [9.567, 6.902, 5.527], [1.485, 0.951, 12.665], [6.36, 9.757, 11.79], [6.54, 7.022, 10.894], [9.976, 4.324, 5.495], [4.895, 9.647, 8.216], [7.15, 6.618, 8.128], [6.222, 2.207, 5.334], [1.062, 2.034, 9.458], [1.125, 4.622, 9.974], [7.487, 4.775, 5.062], [0.604, 3.731, 7.619], [3.409, 4.463, 6.054], [5.507, 8.925, 6.897], [6.265, 3.812, 5.62], [9.47, 6.636, 14.368], [2.752, 7.966, 12.58], [0.049, 7.833, 7.917], [8.094, 3.989, 13.372], [2.859, 7.511, 6.516], [3.504, 2.26, 14.297], [9.984, 9.557, 5.916], [9.53, 1.89, 12.664], [9.77, 0.587, 6.408], [8.905, 3.583, 21.924], [1.912, 8.834, 21.931], [7.156, 10.247, 22.409], [3.656, 1.188, 23.938], [9.537, 2.008, 18.549], [0.411, 0.604, 18.241], [2.066, 3.433, 19.923], [5.407, 2.335, 23.512], [8.134, 0.581, 15.316], [7.143, 4.906, 20.336], [3.661, 8.879, 23.889], [1.955, 8.29, 19.656], [4.92, 2.119, 18.045], [1.909, 6.112, 22.121], [7.158, 6.438, 23.934], [0.222, 4.318, 20.103], [7.157, 4.997, 22.408], [1.908, 3.584, 21.927], [2.106, 9.923, 18.365], [5.41, 3.581, 21.925], [3.657, 10.247, 22.413], [1.905, 2.099, 18.397], [8.907, 8.832, 21.928], [7.154, 5.833, 18.63], [0.159, 6.438, 23.936], [5.406, 0.86, 22.124], [7.158, 1.189, 23.934], [4.901, 7.248, 10.699], [4.126, 8.84, 14.072], [5.093, 9.94, 18.126], [8.906, 2.335, 23.509], [3.659, 3.63, 23.883], [3.778, 7.462, 19.91], [1.91, 7.583, 23.514], [1.908, 0.862, 22.123], [0.157, 1.19, 23.936], [3.659, 6.436, 23.934], [3.782, 10.047, 20.34], [4.495, 7.743, 15.77], [9.546, 9.605, 17.904], [0.158, 10.249, 22.412], [3.658, 4.997, 22.408], [9.395, 9.55, 15.92], [9.967, 5.236, 15.025], [5.322, 3.314, 19.676], [5.875, 8.77, 16.707], [8.562, 7.186, 18.712], [0.095, 10.282, 20.194], [0.652, 2.728, 15.103], [5.408, 7.584, 23.51], [1.908, 2.335, 23.512], [0.157, 8.88, 23.887], [5.294, 8.759, 19.847], [5.678, 4.569, 18.058], [5.874, 7.424, 18.283], [8.907, 0.859, 22.121], [3.601, 0.819, 18.758], [5.406, 8.832, 21.925], [8.828, 3.374, 19.744], [7.084, 2.39, 19.664], [5.408, 6.109, 22.119], [3.668, 2.149, 20.295], [7.155, 8.88, 23.884], [2.784, 9.996, 14.776], [7.158, 3.631, 23.886], [7.193, 9.514, 20.235], [0.155, 3.631, 23.883], [0.157, 4.999, 22.409], [8.908, 7.584, 23.512], [8.908, 6.111, 22.122], [1.803, 7.057, 18.124], [9.131, 8.768, 19.802], [8.493, 4.457, 18.023], [10.346, 6.079, 17.489], [7.135, 2.462, 17.038], [5.206, 4.293, 14.211], [5.762, 9.918, 14.921], [3.837, 6.129, 17.705], [7.738, 2.88, 11.156], [0.177, 7.592, 20.192], [6.644, 5.442, 13.533], [4.879, 6.845, 13.242], [7.832, 6.745, 14.364], [7.056, 8.29, 11.773], [1.812, 1.207, 14.638], [7.728, 8.576, 16.357], [0.509, 0.33, 16.147], [0.746, 8.182, 12.212], [10.094, 6.772, 12.865], [10.125, 7.784, 15.32], [10.052, 3.617, 13.754], [6.139, 1.953, 14.516]]}, "structure_after_r2SCAN": {"cell_angstrom": [10.5, 10.5, 29.0], "elements": "O O O O O O Si O Si Si Si O O O O O Si Si Si O O O O O O Si Si Si O O O Si O O O O Si O O O O Si O O O O Si Si O O Si Si O O Si O O O O O Si Si Si Si O O O Si O O O Si O O Hf O O Hf Hf Hf O O O Hf O O O O Hf O O O Hf O O Hf O O O O Hf O Hf O O Hf O O O O O O Hf Hf Hf O Hf Hf O O O Hf Hf O Hf O O O Hf O Hf O O O O O O O O Hf Hf O O Hf O Sr Sr O O Sr Sr O Sn O O O Sn O O Sn O O Sn O", "tags": "01000110010010111010110110011101111010000110111101110000110000011010101022221112112112212212212122211122122221112211111112221112121121212122221111111111111111111111", "positions_angstrom": [[2.609, 7.785, 8.099], [7.073, 5.546, 11.585], [5.663, 5.964, 8.316], [4.306, 8.141, 6.151], [8.296, 1.01, 5.988], [5.2, 9.636, 12.374], [10.762, 0.617, 12.249], [8.242, 5.737, 7.311], [5.286, 4.387, 8.25], [5.324, 2.718, 13.786], [10.488, 8.053, 6.265], [6.395, 3.799, 7.241], [3.323, 5.556, 11.497], [2.153, 3.563, 5.531], [5.375, 3.71, 9.74], [10.294, 0.304, 10.705], [2.237, 4.366, 11.29], [8.825, 5.439, 5.825], [1.292, 8.298, 8.864], [3.838, 4.085, 7.588], [4.619, 1.248, 9.9], [1.119, 7.747, 10.368], [0.274, 1.742, 5.821], [9.562, 3.426, 9.791], [7.567, 0.213, 12.667], [6.728, 1.001, 6.318], [0.624, 3.317, 6.065], [7.309, 0.45, 14.266], [7.687, 7.003, 9.576], [1.462, 9.905, 8.912], [6.477, 1.127, 7.946], [5.64, 0.307, 9.068], [1.22, 4.321, 12.5], [6.695, 10.296, 10.212], [5.533, 2.569, 12.118], [6.797, 8.0, 7.335], [0.511, 3.462, 9.194], [1.538, 8.068, 5.747], [9.853, 0.628, 8.015], [2.889, 5.972, 6.076], [6.051, 10.086, 5.894], [4.177, 6.814, 11.936], [3.161, 3.036, 11.194], [4.785, 4.361, 5.171], [4.386, 4.545, 19.874], [10.544, 9.645, 13.05], [4.617, 2.637, 10.729], [0.448, 0.613, 9.225], [9.567, 6.902, 5.527], [1.81, 0.906, 12.57], [6.656, 9.708, 11.735], [6.806, 6.994, 10.918], [9.976, 4.324, 5.495], [4.895, 9.647, 8.216], [7.15, 6.618, 8.128], [6.222, 2.207, 5.334], [1.251, 1.987, 9.347], [1.506, 4.563, 9.877], [7.487, 4.775, 5.062], [0.604, 3.731, 7.619], [3.409, 4.463, 6.054], [5.507, 8.925, 6.897], [6.265, 3.812, 5.62], [9.81, 6.587, 14.394], [3.038, 7.892, 12.592], [0.049, 7.833, 7.917], [8.441, 3.963, 13.393], [2.859, 7.511, 6.516], [3.935, 2.229, 14.339], [9.984, 9.557, 5.916], [9.86, 1.847, 12.768], [9.77, 0.587, 6.408], [9.75, 3.406, 21.825], [2.757, 8.657, 21.832], [8.001, 10.071, 22.31], [4.501, 1.011, 23.839], [10.413, 1.903, 18.532], [1.209, 0.462, 18.14], [2.893, 3.293, 19.828], [6.252, 2.158, 23.413], [8.647, 0.533, 15.163], [7.955, 4.809, 20.229], [4.506, 8.702, 23.79], [2.761, 8.19, 19.527], [5.739, 1.983, 17.951], [2.754, 5.936, 22.022], [8.003, 6.262, 23.834], [1.067, 4.203, 20.04], [8.002, 4.821, 22.309], [2.753, 3.408, 21.828], [2.921, 9.817, 18.206], [6.256, 3.404, 21.826], [4.502, 10.07, 22.314], [2.714, 1.961, 18.311], [9.752, 8.655, 21.828], [7.955, 5.697, 18.513], [1.004, 6.262, 23.836], [6.251, 0.684, 22.024], [8.003, 1.012, 23.835], [5.182, 7.242, 10.718], [4.559, 8.756, 14.083], [5.88, 9.81, 18.028], [9.752, 2.159, 23.41], [4.504, 3.453, 23.784], [4.574, 7.336, 19.797], [2.755, 7.406, 23.414], [2.753, 0.685, 22.024], [1.002, 1.013, 23.837], [4.504, 6.26, 23.835], [4.6, 9.903, 20.23], [5.04, 7.646, 15.723], [10.298, 9.513, 17.783], [1.003, 10.072, 22.313], [4.503, 4.821, 22.308], [9.996, 9.543, 15.791], [10.342, 5.196, 15.029], [6.15, 3.169, 19.582], [6.507, 8.621, 16.6], [9.292, 7.115, 18.59], [0.961, 10.1, 20.076], [1.13, 2.738, 14.988], [6.253, 7.408, 23.41], [2.753, 2.158, 23.412], [1.002, 8.703, 23.788], [6.104, 8.61, 19.747], [6.511, 4.416, 17.934], [6.636, 7.274, 18.149], [9.752, 0.682, 22.022], [4.407, 0.694, 18.658], [6.251, 8.656, 21.825], [9.673, 3.291, 19.649], [7.927, 2.294, 19.538], [6.253, 5.933, 22.02], [4.495, 2.01, 20.206], [8.0, 8.704, 23.785], [3.219, 9.956, 14.676], [8.003, 3.455, 23.786], [8.006, 9.386, 20.144], [1.0, 3.454, 23.783], [1.002, 4.822, 22.31], [9.753, 7.408, 23.413], [9.754, 5.934, 22.022], [2.637, 7.016, 17.951], [9.928, 8.653, 19.685], [9.335, 4.363, 17.932], [11.132, 6.09, 17.425], [7.916, 2.38, 16.944], [5.613, 4.247, 14.253], [6.275, 9.815, 14.839], [4.603, 5.948, 17.611], [8.046, 2.685, 11.25], [0.98, 7.437, 19.979], [7.009, 5.409, 13.533], [5.178, 6.758, 13.224], [8.16, 6.664, 14.508], [7.376, 8.251, 11.781], [2.256, 1.181, 14.521], [8.37, 8.617, 16.274], [1.096, 0.339, 16.045], [1.034, 8.091, 12.259], [10.263, 6.749, 12.831], [10.638, 7.73, 15.216], [10.402, 3.6, 13.752], [6.575, 1.885, 14.456]]}, "run_times": ["melt and quench of 2 cells with the learned potential PET-MAD, 64 runs (164 atoms): 2,154 to 6,388 s each on 4 vCPUs (AMD EPYC, Intel Xeon).", "r²SCAN relaxation, 127 runs (164 atoms): 113 to 1,072 s each on 16 vCPUs (AMD EPYC, Intel Xeon).", "HSE06 single point, 3 runs (164 atoms): 432 to 1,224 s each on 16 vCPUs (AMD EPYC, Intel Xeon)."]}